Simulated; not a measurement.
{"formula": "Mg3ZrZn4", "space_group": "P4/mmm", "property": "plasma frequency and Fermi velocity", "method": {"name": "r²SCAN", "program": "The DFT code and BoltzTraP2 26.3.1", "known_error": "In our tests on 28 metals, its plasma frequencies missed the measured ones by 13% in the median and were mostly too high, most of all in the magnets Fe and FeSn, at 1.7 and 2.6 times the measured."}, "notes": ["BoltzTraP2 interpolated the bands from 147 irreducible k-points. The sums over the Fermi surface are at 300 K, without spin–orbit coupling. The plasma frequency is Drude's, unscreened. All electrons are taken to have one mean free path λ, which isn't calculated. Correlations that make electrons heavier are left out."], "structure": {"cell": {"a": 4.488, "c": 6.898}, "sites": [["Mg", "1a", 0, 0, 0], ["Mg", "1b", 0, 0, 0.5], ["Mg", "1c", 0.5, 0.5, 0], ["Zr", "1d", 0.5, 0.5, 0.5], ["Zn", "4i", 0, 0.5, 0.2458]], "relaxed_in": "r²SCAN", "starting_structure": "a calculated one from the Alexandria database"}, "values": {"plasma_frequency_eV": 5.24, "rms_fermi_velocity_1e5_m_per_s": 7.69, "resistivity_times_mean_free_path_1e-16_ohm_m2": 14.8, "lowest_plasma_frequency_eV": 4.24, "highest_plasma_frequency_eV": 5.68, "resistivity_times_mean_free_path_along_best_axis_1e-16_ohm_m2": 12.7, "resistivity_times_mean_free_path_along_worst_axis_1e-16_ohm_m2": 21.9}, "ground_state": {"method": "r²SCAN", "program": "dft", "energy_above_hull_meV_per_atom": 46, "magnetic_order": "none"}, "notes_on_the_results": {"notes": ["The plasma frequency is 5.68 eV in the ab plane and 4.24 along c, with a root mean square of 5.24. On their own k-mesh, these sums have 0.31 states per eV and atom at the Fermi level.", "The resistivity times λ is 12.7 × 10⁻¹⁶ Ω m² in the ab plane and 21.9 along c, with a harmonic mean of 14.8."]}, "run_times": {"this_property": ["r²SCAN single point with band energies, 2 runs (8 atoms, 288 k-points): 10 s (bands at 65 k-points) and 15 s (bands at 147 k-points) on 4 vCPUs (AMD EPYC).", "r²SCAN single point with band energies (8 atoms, 288 k-points, bands at 320 k-points): 9 s on 16 vCPUs (AMD EPYC).", "BoltzTraP2, band interpolation and Boltzmann transport, 2 runs (8 atoms, 4 bands): 8 s (65 irreducible k-points) and 8 s (147 irreducible k-points) on 4 vCPUs (AMD EPYC).", "Together these used 5.1 vCPU-minutes."]}}